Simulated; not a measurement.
{"formula": "Ca2BiRhO6", "space_group": "P2_1/c", "property": "effective masses", "method": {"name": "r²SCAN without spin–orbit coupling or phonons, as the bare bands' conductivity masses, averaged over each edge's carriers at 300 K", "program": "The DFT code and BoltzTraP2 26.3.1"}, "notes": ["A carrier's mass is the harmonic mean over directions.", "The distance to the next band is the least at one k-point, among the states within 0.1 eV of the edge."], "caution": "Some of these results are doubtful; see the notes after them.", "structure": {"cell": {"a": 5.52, "b": 5.738, "c": 9.52, "beta": 124.07}, "sites": [["Ca", "4e", 0.2739, 0.0645, 0.7529], ["Bi", "2a", 0, 0, 0], ["Rh", "2d", 0.5, 0, 0.5], ["O", "4e", 0.1412, 0.044, 0.2584], ["O", "4e", 0.2636, 0.6954, 0.0622], ["O", "4e", 0.3731, 0.2032, 0.0596]], "relaxed_in": "r²SCAN", "starting_structure": "a calculated one from the Alexandria database"}, "values": {"electron_mass_mₑ": 3.3, "electron_masses_by_direction_mₑ": {"along b": 2.6, "at 3° from a": 3.2, "at 3° from the normal to the ab plane": 4.8}, "electron_density_of_states_mass_mₑ": 3.9, "effective_density_of_conduction_states_at_300_K_per_cm3": 1.9e+20, "conduction_bottom_at": "Γ", "distance_to_the_next_conduction_band_eV": 0.0, "hole_mass_mₑ": 2.1, "hole_masses_by_direction_mₑ": {"along b": 1.9, "at 9° from the normal to the bc plane": 2.0, "at 9° from c": 2.5}, "hole_density_of_states_mass_mₑ": 3.7, "effective_density_of_valence_states_at_300_K_per_cm3": 1.8e+20, "valence_top_at": "Γ", "distance_to_the_next_valence_band_eV": 0.0}, "ground_state": {"method": "r²SCAN", "program": "dft", "energy_above_hull_meV_per_atom": 37, "magnetic_order": "none"}, "notes_on_the_results": {"notes": ["The gap of these bands, 0.52 eV, is well under HSE06's with spin–orbit coupling, 1.46, but HSE06 can overstate the gaps of such compounds, so either may be the nearer.", "The remaining notes are on the crystal's structure and ground state.", "In our tests on compounds of Rh, Ir, Pd, Pt or Au with oxygen or a halogen, so narrow a gap in r²SCAN was typically 45 to 65% narrower than HSE06's, which may itself be too wide."], "on_the_method": {"known_error": "We have no test on bands as narrow as its electrons', whose masses depend strongly on the functional, and whose real carriers often hop as small polarons."}}, "run_times": {"this_property": ["r²SCAN single point with band energies, 6 runs (20 atoms, 96 k-points): from 11 s (bands at 12 k-points) to 29 s (bands at 320 k-points) on 16 vCPUs (AMD EPYC), summing to 1.9 min.", "BoltzTraP2, band interpolation and Boltzmann transport (20 atoms, 6 bands, 596 irreducible k-points): 23 s on 4 vCPUs (AMD EPYC).", "Together these used 32 vCPU-minutes."]}}